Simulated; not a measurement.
{"formula": "NaErSi2O6", "space_group": "C2/c", "property": "relaxed structure and formation energy", "method": {"name": "r²SCAN", "program": "our DFT code", "known_error": "On compounds of trivalent lanthanides with 4f in the core in our tests, it missed measured volumes by 1.5% and five formation enthalpies by 0.1 eV per atom on average. Its competing phases and elements may have used any of our builds. Put on one zero, their energies agreed within 0.13 meV per atom in nine of ten, but about one magnetic run in fifty ended in another state."}, "notes": ["A learned potential took the relaxation's first steps, and DFT finished it. No distortion of lower symmetry was looked for, except any that an order of spins or orbitals brings, so the crystal may be unstable against one.", "The hull is built from a list of measured and predicted phases of these elements, in the same method. Most of those were relaxed by a learned potential and then loosely by DFT, which in a few left the potential's cell as it was.", "A label such as O1 counts that element's sites, in the structure's order.", "The formation energy is relative to bcc Na, hcp Er (taken without spin, though weak 5d moments would lower that metal by about 20 meV per atom in r²SCAN with 4f frozen), diamond Si and O₂ molecules.", "Our list of phases has no other structure of this formula, so none was compared.", "Er is calculated as trivalent, with its 4f electrons held in the core, so their moment and levels are left out. Its PAW file is pslibrary's, regenerated with an added f projector that was set by agreement with VASP.", "Holding 4f in the core leaves false steps in formation energy from one lanthanide to the next. In our tests against measurement, and relative to La₂O₃, the sesquioxides in plain r²SCAN are bound too weakly by 0.4 eV for each Pr, 0.25 for Nd and 0.1 for Sm, and too strongly by up to 0.1 for Tb to Er and 0.2 for Tm. Gd's and Lu's, with 4f in the valence, are 0.15 and 0.2 too weak on that scale. The steps are smaller in alloys. The energy above the hull mostly cancels these steps. A frozen 4f shell overstates the lanthanides' contraction. In our r²SCAN tests against measured cells, insulators' volumes were typically 2% too large with Pr or Nd and 1 to 2% too small with Dy to Tm, against 0.5% too large with Y, La or Lu.", "The gap in r²SCAN is usually too narrow, but the 4f levels that are left out, above all Pr's and Tb's, can really lie inside a wide gap, and make the real one narrower still."], "structure": {"cell": {"a": 10.097, "b": 9.471, "c": 5.404, "beta": 107.03}, "sites": [["Na", "4e", 0, 0.1901, 0.25], ["Er", "4e", 0, 0.6113, 0.25], ["Si", "8f", 0.2087, 0.0838, 0.742], ["O", "8f", 0.1232, 0.4213, 0.1597], ["O", "8f", 0.1401, 0.2362, 0.6787], ["O", "8f", 0.1524, 0.0085, 0.9698]], "relaxed_in": "r²SCAN", "before_relaxation": {"source": "a calculated one from the Alexandria database", "space_group": "C2/c", "cell": {"a": 10.234, "b": 9.579, "c": 5.467, "beta": 107.18}, "sites": [["Na", "4e", 0, 0.19, 0.25], ["Er", "4e", 0, 0.6122, 0.25], ["Si", "8f", 0.2096, 0.0835, 0.7433], ["O", "8f", 0.1227, 0.4216, 0.1583], ["O", "8f", 0.1392, 0.235, 0.6825], ["O", "8f", 0.1537, 0.0062, 0.9685]]}}, "values": {"formation_energy_eV_per_atom": -3.182, "energy_above_hull_meV_per_atom": 0, "band_gap_eV": 5.72, "gap_is_direct": true, "least_direct_gap_eV": 5.72, "density_g_per_cm3": 4.6, "volume_Å3_per_atom": 12.35, "magnetic_order_without_4f_moments": "none", "dimensions_of_bonding": 3, "is_polar": false, "nearest_neighbours_Å": {"Si–O": 1.59, "Er–O": 2.13, "Na–O": 2.37}, "neighbours": {"Na": "8 O (6 at 2.37 to 2.63 and 2 at 3.00 Å)", "Er": "6 O (2 at 2.13, 2 at 2.22 and 2 at 2.32 Å) [ErO₆ octahedron, angles 78 to 97°]", "Si": "4 O (1 at 1.59, 1 at 1.62 and 2 at 1.66 Å) [SiO₄ tetrahedron, angles 106 to 116°]", "O1": "1 Si at 1.62 Å, 2 Er at 2.22 and 2.32 Å and 1 Na at 2.63 Å", "O2": "1 Si at 1.59 Å, 1 Er at 2.13 Å and 1 Na at 2.37 Å", "O3": "2 Si at 1.66 Å (141° apart) and 2 Na at 2.50 and 3.00 Å"}, "shortest_distances_of_other_pairs_Å": {"Na–Si": 3.04, "Si–Si": 3.13, "Na–Er": 3.29, "Er–Si": 3.39, "Er–Er": 3.43}, "lowest_mixture_of_other_formulas": [{"formula": "NaErSiO4", "space_group": "Pnma", "share_of_atoms": 0.7, "formation_energy_eV_per_atom": -3.249, "structure_is_by_analogy": true}, {"formula": "SiO2", "space_group": "P3_221", "share_of_atoms": 0.3, "formation_energy_eV_per_atom": -3.021, "structure_is_from": "the Materials Project"}], "energy_above_that_mixture_meV_per_atom": -1}, "notes_on_the_results": {"notes": ["Through its 8 O, Na shares edges with 2 Na, 3 Er and 4 Si, and corners with 4 Si. Through its 6 O, Er shares edges with 3 Na and 2 Er, and corners with 6 Si. Through its 4 O, Si shares edges with 2 Na, and corners with 2 Na, 3 Er and 2 Si (Si–O–Si 141°).", "No moments survive from a start with parallel spins.", "The band gap is direct, at Γ."]}, "run_times": {"relaxation_and_ground_state": ["The learned potential PET-OMat, first guess at the structure, which DFT may not use (20 atoms): 7 s on 4 vCPUs (AMD EPYC).", "Our DFT code, r²SCAN single point (20 atoms, 40 k-points, spin-polarised): 15 s on 4 vCPUs (AMD EPYC).", "Our DFT code, r²SCAN single point (20 atoms, 168 k-points): 14 s on 16 vCPUs (Intel Xeon).", "Our DFT code, r²SCAN relaxation (20 atoms, 40 k-points, 6 steps): 13 s on 16 vCPUs (Intel Xeon).", "Our DFT code, r²SCAN single point with band energies (20 atoms, 40 k-points, bands at 87 k-points): 8 s on 16 vCPUs (Intel Xeon).", "Our DFT code, r²SCAN single point with band energies (20 atoms, 40 k-points, bands at 5 k-points): 16 s on 4 vCPUs (Intel Xeon).", "Together these used 12 vCPU-minutes."]}}